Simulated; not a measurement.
{"formula": "La3ZnGa", "space_group": "Cmcm", "property": "plasma frequency and Fermi velocity", "method": {"name": "r²SCAN", "program": "The DFT code and BoltzTraP2 26.3.1", "known_error": "In our tests on 28 metals, its plasma frequencies missed the measured ones by 13% in the median and were mostly too high, most of all in the magnets Fe and FeSn, at 1.7 and 2.6 times the measured."}, "notes": ["BoltzTraP2 interpolated the bands from 904 irreducible k-points. The sums over the Fermi surface are at 300 K, without spin–orbit coupling. The plasma frequency is Drude's, unscreened. All electrons are taken to have one mean free path λ, which isn't calculated. Correlations that make electrons heavier are left out.", "These are the figures of the magnetic order that is given, and can change much with that order.", "The remaining notes are on the crystal's structure and ground state.", "r²SCAN can give a metal moments that are too large, or that the real one lacks, and can choose the wrong order."], "values": {"plasma_frequency_eV": 2.94, "rms_fermi_velocity_1e5_m_per_s": 3.78, "resistivity_times_mean_free_path_1e-16_ohm_m2": 23.0, "lowest_plasma_frequency_eV": 1.93, "highest_plasma_frequency_eV": 3.54, "resistivity_times_mean_free_path_along_best_axis_1e-16_ohm_m2": 16.5, "resistivity_times_mean_free_path_along_worst_axis_1e-16_ohm_m2": 48.5, "spin_polarisation_of_current_percent": 13}, "structure": {"cell": {"a": 5.419, "b": 19.719, "c": 5.411}, "sites": [["La", "4c", 0, 0.0671, 0.25], ["La", "4c", 0, 0.2493, 0.25], ["La", "4c", 0, 0.4316, 0.25], ["Zn", "4c", 0, 0.6545, 0.25], ["Ga", "4c", 0, 0.8435, 0.25]], "relaxed_in": "r²SCAN", "starting_structure": "a calculated one from the Alexandria database"}, "ground_state": {"method": "r²SCAN", "program": "dft", "energy_above_hull_meV_per_atom": 40, "magnetic_order": "ferromagnetic"}, "notes_on_the_results": {"notes": ["The plasma frequency is 3.54 eV along c, 3.11 along a and 1.93 along b, with a root mean square of 2.94.", "The resistivity times λ is 16.5 × 10⁻¹⁶ Ω m² along c, 20.2 along a and 48.5 along b, with a harmonic mean of 23.0.", "The mean plasma frequency is 2.21 eV for the majority spin and 1.94 eV for the minority spin, which add in squares. In these sums the two spins have 0.43 and 0.24 states per eV and atom, with root-mean-square velocities of 3.55 and 4.15 × 10⁵ m/s. With one relaxation time, the current's spin polarisation is 13%, in favour of the majority spin."]}, "run_times": {"this_property": ["r²SCAN single point with band energies, 7 runs (10 atoms, 336 k-points, spin-polarised): from 28 s (bands at 56 k-points) to 1.7 min (bands at 904 k-points) on 16 vCPUs (AMD EPYC), summing to 6.5 min.", "BoltzTraP2, band interpolation and Boltzmann transport, 4 runs (10 atoms, 18 bands): from 5 s (56 irreducible k-points) to 10 s (904 irreducible k-points) on 4 vCPUs (AMD EPYC), summing to 27 s.", "Together these used 1.8 vCPU-hours."]}}